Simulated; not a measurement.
{"formula": "VP2H8Br6", "space_group": "I4/m", "property": "relaxed structure and formation energy", "method": {"name": "r²SCAN+rVV10", "program": "dft", "known_error": "On molecular and organic crystals with hydrogen in our tests, none with a Hubbard U, it put 14 formation energies 0.1 eV per atom below their measured enthalpies, and made volumes 5% too small, on average. Its competing phases and elements may have used any of our builds. Put on one zero, their energies agreed within 0.13 meV per atom in nine of ten, but about one magnetic run in fifty ended in another state."}, "notes": ["The hull is built from a list of measured and predicted phases of these elements, in the same method. Most of those were relaxed by a learned potential and then loosely by DFT, which in a few left the potential's cell as it was.", "In our tests the cohesive energies of 22 transition metals missed by 0.4 eV per atom on average, and a compound carries its elements' errors in proportion.", "The formation energy leaves out zero-point energy, which matters with so much hydrogen.", "The cohesive energy is relative to free atoms, and not to free molecules.", "A label such as Br1 counts that element's sites, in the structure's order.", "Our list of phases has no other structure of this formula, so none was compared.", "Without a U, the gap in r²SCAN+rVV10 of a compound with moments on an open d shell can be several times too narrow.", "r²SCAN+rVV10 can choose the wrong magnetic order, or give one to a crystal that really has none."], "caution": "Some of these results are doubtful; see the notes after them.", "values": {"formation_energy_eV_per_atom": -0.462, "energy_above_hull_meV_per_atom": 0, "cohesive_energy_eV_per_atom": 2.79, "band_gap_eV": 0.55, "gap_is_direct": false, "least_direct_gap_eV": 0.62, "density_g_per_cm3": 3.36, "volume_Å3_per_atom": 17.48, "magnetic_order": "ferromagnetic", "kind_of_order_is_decided_in_this_method": false, "net_moment_μB_per_formula_unit": 1.0, "dimensions_of_bonding": 0, "is_polar": false, "nearest_neighbours_Å": {"P–H": 1.4, "V–Br": 2.41}, "neighbours": {"V": "6 Br (2 at 2.41 and 4 at 2.53 Å) [VBr₆ octahedron]", "P": "4 H at 1.40 Å", "H": "1 P at 1.40 Å", "Br1": "1 V at 2.41 Å", "Br2": "1 V at 2.53 Å"}, "lowest_mixture_of_other_formulas": [{"formula": "PH4Br", "space_group": "P4/nmm", "share_of_atoms": 0.647, "formation_energy_eV_per_atom": -0.229, "structure_is_from": "the Materials Project"}, {"formula": "VBr3", "space_group": "R-3", "share_of_atoms": 0.235, "formation_energy_eV_per_atom": -1.164, "structure_is_by_analogy": true}, {"formula": "HBr", "space_group": "Cmc2_1", "share_of_atoms": 0.078, "formation_energy_eV_per_atom": -0.264, "structure_is_from": "the Materials Project"}, {"formula": "PBr3", "space_group": "Pnma", "share_of_atoms": 0.039, "formation_energy_eV_per_atom": -0.396, "structure_is_from": "the Materials Project"}], "energy_above_that_mixture_meV_per_atom": -4}, "structure": {"cell": {"a": 7.821, "c": 9.716}, "sites": [["V", "2a", 0, 0, 0], ["P", "4d", 0, 0.5, 0.25], ["H", "16i", 0.095, 0.388, 0.3327], ["Br", "4e", 0, 0, 0.2476], ["Br", "8h", 0.1917, 0.2611, 0]], "relaxed_in": "r²SCAN+rVV10", "before_relaxation": {"source": "a calculated one, made by putting other elements into a structure from the Materials Project or the Crystallography Open Database and relaxing it with the learned potential PET-OMat", "space_group": "I4/m", "cell": {"a": 7.915, "c": 10.164}, "sites": [["V", "2a", 0, 0, 0], ["P", "4d", 0, 0.5, 0.25], ["H", "16i", 0.0996, 0.3938, 0.3307], ["Br", "4e", 0, 0, 0.2393], ["Br", "8h", 0.1993, 0.2523, 0]]}}, "notes_on_the_results": {"notes": ["DFT reaches this structure both by itself and after a learned potential has taken the relaxation's first steps. No distortion of lower symmetry was looked for, except any that an order of spins or orbitals brings, so the crystal may be unstable against one.", "The strongest bonds, judged by their lengths, form separate VBr₆ and PH₄ groups, and the shortest contact between those is H–Br at 2.60 Å. Between atoms other than H it is P–Br at 3.41 Å.", "The formation energy is relative to bcc V, black P (measured enthalpies usually start from red P or else from white P, which lies higher), H₂ molecules and solid Br₂.", "The magnetic order is undecided, since the lowest states are too close to rank with confidence. The spins lie 7.4 Å or more apart and hardly couple, so they would be paramagnetic at all but the lowest temperatures.", "The gap depends on the order: in r²SCAN+rVV10 and on the same k-points, another state, with opposed spins and no net moment, has a gap that is 0.07 eV wider.", "The band gap is indirect, from Γ to the zone-boundary point k = (0.5, 0.5, 0). Both edges of the gap belong to the majority spin. The least direct gap within one spin lies at the zone-boundary point k = (0.5, 0.5, 0). Here k is in the reciprocal axes of the conventional cell."]}, "run_times": {"relaxation_and_ground_state": ["r²SCAN+rVV10 single point, 3 runs (17 atoms): from 12 s to 20 s (both of those: 3×3×3 k-mesh, spin-polarised) on 4 vCPUs (Intel Xeon), summing to 47 s.", "r²SCAN+rVV10 single point, 5 runs (spin-polarised): from 9 s (17 atoms, 128 k-points) to 21 s (34 atoms, 32 k-points, light settings) on 16 vCPUs (Intel Xeon), summing to 63 s.", "r²SCAN+rVV10 relaxation, 5 runs (spin-polarised): from 8 s (17 atoms, 3×3×3 k-mesh, 6 steps) to 25 s (17 atoms, 4×4×4 k-mesh, 9 steps) on 16 vCPUs (Intel Xeon), summing to 70 s.", "r²SCAN+rVV10 single point with band energies, 2 runs (17 atoms, 128 k-points, spin-polarised): 11 s (bands at 9 k-points) and 17 s (bands at 73 k-points) on 16 vCPUs (Intel Xeon).", "Together these used 46 vCPU-minutes."]}}